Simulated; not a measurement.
{"formula": "Fe2O(CO3)2", "space_group": "P321", "property": "band gap and magnetic moments under pressure", "method": {"name": "r²SCAN+U (U = 2.5 eV on Fe), from cells of slightly less and more volume with the shape and atoms relaxed, at 0 K", "program": "dft", "known_error": "In our tests of r²SCAN on nine mostly stiff crystals without moments, the gap's dE/d ln V was on average 1.0 eV from the measured one and its dE/dP 7 meV per GPa, though a soft crystal's error per GPa can be many times that, and those tests say nothing of a magnet's slopes."}, "notes": ["The remaining notes are on the crystal's structure and ground state.", "In our tests on oxides, the gap in r²SCAN with a U missed measured ones by 0.5 eV on average, and was about as often too wide as too narrow.", "r²SCAN+U can choose the wrong magnetic order, or give one to a crystal that really has none."], "caution": "Some of these results are doubtful; see the notes after them.", "values": {"gap_slope_with_pressure_meV_per_GPa": 8.4, "gap_slope_with_log_volume_eV": -0.06, "least_direct_gap_slope_with_log_volume_eV": 0.0, "log_moment_slope_with_log_volume": 0.02, "hydrostatic_bulk_modulus_GPa": 7.3}, "structure": {"cell": {"a": 8.19, "c": 10.177}, "sites": [["Fe", "2c", 0, 0, 0.1734], ["Fe", "2d", "1/3", "2/3", 0.276], ["Fe", "2d", "1/3", "2/3", 0.6234], ["C", "6g", 0.0106, 0.3368, 0.7438], ["O", "1a", 0, 0, 0], ["O", "2d", "1/3", "2/3", 0.4499], ["O", "6g", 0.085, 0.4995, 0.6896], ["O", "6g", 0.1017, 0.2483, 0.7517], ["O", "6g", 0.1574, 0.42, 0.2097]], "relaxed_in": "r²SCAN+U (U = 2.5 eV on Fe)", "starting_structure": "a calculated one from the Materials Project"}, "ground_state": {"method": "r²SCAN+U", "program": "dft", "energy_above_hull_meV_per_atom": 72, "band_gap_eV": 3.14, "magnetic_order": "antiferromagnetic"}, "notes_on_the_results": {"notes": ["With 2% less and more volume (steps of 0.02 in ln V), and the shape and atoms relaxed, in the same magnetic order, the pressure changes by +0.14 and −0.16 GPa, which is a bulk modulus of 7.3 GPa. Each 1% of volume changes a by 0.02% and c by 0.96%.", "The r²SCAN+U gap changes by −1 meV when squeezed and by −3 meV when stretched, so dE/d ln V is −0.06 eV and dE/dP is 8.4 meV per GPa. The two sides differ, so that slope is rough.", "The least direct gap changes by −2 meV when squeezed and by −2 meV when stretched, so its dE/d ln V is 0.00 eV and its dE/dP is 0.3 meV per GPa. The two sides differ, so that slope is rough.", "The integral of the spin density's size, which is 0.84 μB per atom, changes by −0.04% when squeezed and by +0.04% when stretched, so d ln m/d ln V is 0.02.", "A slope of under 1 eV in the volume is within the method's error, so even its sign is unsure.", "The remaining notes are on the crystal's structure and ground state.", "The crystal's relaxation began in space group C2 with 33 atoms in the primitive cell, and ended within 0.03 Å of the higher symmetry of space group P321."]}, "run_times": {"this_property": ["r²SCAN+U relaxation in a fixed cell, 7 runs (33 atoms, 72 k-points, spin-polarised): from 2.1 min (1 step) to 8.4 min (5 steps) on 16 vCPUs (Intel Xeon), summing to 35 min.", "r²SCAN+U single point with band energies, 3 runs (33 atoms, 72 k-points, bands at 40 k-points, spin-polarised): 61 s to 2.4 min each on 16 vCPUs, summing to 5.2 min.", "Together these used 11 vCPU-hours."]}}